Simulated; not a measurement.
{"formula": "Cd4Te3S", "space_group": "Pmn2_1", "property": "band gap", "method": {"name": "HSE06, without phonons or spin–orbit coupling, but for the values that name the coupling", "program": "dft", "known_error": "In our tests on 150 semiconductors to which it gave 1 to 4 eV, HSE06 missed the measured gap by 0.3 eV on average, and was up to about 1 eV too narrow in ionic ones."}, "notes": ["The change that spin–orbit coupling makes to the gap is from HSE06 made self-consistent with it.", "HSE06's band edges weren't searched for again with the coupling, so its gap with that may really be narrower.", "In our tests on 16 gaps under 4 eV, HSE06 with the coupling was 0.2 eV narrower than measured on average, and it can be 1 eV narrower in an ionic crystal."], "caution": "The crystal's structure or ground state is in some doubt; see the notes after the results.", "values": {"band_gap_eV": 1.64, "gap_type": "direct", "valence_top_at": "Γ", "conduction_bottom_at": "Γ", "least_direct_gap_eV": 1.64, "band_gap_with_spin_orbit_eV": 1.42, "least_direct_gap_with_spin_orbit_eV": 1.42}, "structure": {"cell": {"a": 8.967, "b": 7.758, "c": 7.35}, "sites": [["Cd", "2a", 0, 0.1373, 0], ["Cd", "2a", 0, 0.8262, 0.4629], ["Cd", "4b", 0.2339, 0.6756, 0.0019], ["Te", "2a", 0, 0.1593, 0.6167], ["Te", "4b", 0.248, 0.3298, 0.1184], ["S", "2a", 0, 0.8284, 0.1166]], "relaxed_in": "r²SCAN+rVV10", "starting_structure": "a calculated one from the Alexandria database"}, "ground_state": {"method": "r²SCAN+rVV10", "program": "dft", "energy_above_hull_meV_per_atom": 14, "band_gap_eV": 1.22, "band_gap_with_spin_orbit_eV": 1.03, "magnetic_order": "none"}, "notes_on_the_results": {"notes": ["The remaining notes are on the crystal's structure and ground state.", "The ground state's band edges weren't searched for again with spin–orbit coupling, so its gap with that may be too wide."]}, "run_times": {"this_property": ["HSE06 single point with band energies (16 atoms, 36 k-points, bands at 2 k-points): 44 s on 32 vCPUs (AMD EPYC).", "HSE06 single point (16 atoms, 8 k-points): 20 s on 16 vCPUs (AMD EPYC).", "HSE06+SOC single point (16 atoms, 8 k-points): 65 s on 32 vCPUs (AMD EPYC).", "Together these used 63 vCPU-minutes."]}}